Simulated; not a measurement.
{"formula": "FeSi2", "space_group": "Cmce", "property": "relaxed structure and ground state", "method": {"name": "vdW-DF3-opt2", "program": "VASP 6.6.1", "in_general": "The crystal is relaxed with density functional theory in VASP, a plane-wave PAW code, using vdW-DF3-opt2, a nonlocal van der Waals functional, with spin. DFT starts from a learned potential's guess (PET-MAD or PET-OMat) where that lies near the starting structure, and from the starting structure too where the guess goes far. A few collinear magnetic orders are tried wherever a moment survives, and the relaxation keeps the starting symmetry unless such an order lowers it. All this is at 0 K, for perfectly ordered crystals, without zero-point energy, spin–orbit coupling or a Hubbard U. VASP gives the energies, forces and stresses, and our own optimiser moves the atoms and the cell, with the stress corrected for the finite cutoff."}, "values": {"volume_Å3_per_atom": 12.38, "density_g_per_cm3": 5.01, "formation_energy_eV_per_atom": -0.45, "band_gap_eV": 0.68, "least_direct_gap_eV": 0.73, "magnetic_order": "none"}, "structure": {"cell": {"a": 9.851, "b": 7.742, "c": 7.79}, "sites": [["Fe", "8d", 0.2166, 0, 0], ["Fe", "8f", 0, 0.1928, 0.1875], ["Si", "16g", 0.1265, 0.0443, 0.7272], ["Si", "16g", 0.1281, 0.2265, 0.4505]], "relaxed_in": "vdW-DF3-opt2", "starting_structure": "a measured one from the Crystallography Open Database", "before_relaxation": {"space_group": "Cmce", "cell": {"a": 9.863, "b": 7.791, "c": 7.833}, "sites": [["Fe", "8d", 0.2146, 0, 0], ["Fe", "8f", 0, 0.1914, 0.1851], ["Si", "16g", 0.1273, 0.045, 0.7261], ["Si", "16g", 0.1282, 0.2254, 0.4488]]}}, "measured": ["Measured at an unlisted temperature: a = 9.863 Å, b = 7.791 Å and c = 7.833 Å (Dusausoy et al., Acta Crystallographica B 27, 1209, 1971; COD 2106045). The relaxed volume is 1.3% smaller. In the measured cell, the relaxed fractional coordinates put every atom within 0.03 Å of its measured place."], "notes_on_the_results": {"notes": ["Relaxed FeSi₂: space group Cmce, 24 atoms in the primitive cell, 12.38 Å³ per atom, 5.01 g/cm³", "Neighbours: Fe1 has 8 Si at 2.32 to 2.37 Å and 2 Fe at 2.99 Å. Fe2 has 8 Si (4 at 2.32, 2 at 2.41 and 2 at 2.42 Å) and 2 Fe at 2.99 Å. Si1 has 4 Fe at 2.32 to 2.41 Å and 5 Si at 2.46 to 2.58 Å. Si2 has 4 Fe (2 at 2.32, 1 at 2.36 and 1 at 2.42 Å) and 5 Si at 2.48 to 2.58 Å.", "Formation energy: −0.450 eV per atom, from ferromagnetic bcc Fe (space group Im-3m) and Si (space group Fd-3m).", "Magnetism: no moments survive from a start with parallel spins.", "Band gap (vdW-DF3-opt2): 0.68 eV, indirect, from the zone-boundary point k = (1, 0, 0) to a point near k = (0.05, 0, 0.29). The least direct gap is 0.73 eV, at the zone-boundary point k = (1, 0, 0). Here k is in the reciprocal axes of the conventional cell."]}, "run_times": {"this_calculation": ["VASP, vdW-DF3-opt2 single point, 3 runs (24 atoms): from 92 s (16 k-points, spin-polarised, light settings) to 3.0 min (64 k-points) on 32 vCPUs (AMD EPYC), summing to 7.0 min.", "The learned potential PET-OMat, finite-difference Hessian to precondition DFT's relaxation (24 atoms): 10 s on 4 vCPUs (AMD EPYC).", "VASP, vdW-DF3-opt2 relaxation (24 atoms, 36 k-points, 4 steps): 4.8 min on 32 vCPUs (AMD EPYC).", "VASP, vdW-DF3-opt2 single point with band energies (24 atoms, 60 k-points, bands at 114 k-points): 8.8 min on 32 vCPUs (AMD EPYC).", "Together these used 11 vCPU-hours."]}}